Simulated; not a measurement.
{"title": "Selective deposition: Mo(CO)₆ [hexacarbonylmolybdenum] on a layer of the inhibitor PhSH [benzenethiol] on bare W(110)", "layer": {"each_molecule_binds_by": "PhSH → C₆H₅S* + ½ H₂", "molecules_in_the_full_cell": 3, "molecules_per_nm2": 2.0, "note": "The layer is taken as given here, whether or not it would form and last at a process's temperature."}, "notation": "A star marks what is bound to the surface, and an inhibitor's group is written as its formula in square brackets.", "series": [{"series": "Selective deposition: Mo(CO)₆ [hexacarbonylmolybdenum] on a layer of PhSH [benzenethiol] on each surface", "what_changes": "the surface"}, {"series": "Selective deposition: each precursor on a layer of PhSH [benzenethiol] on bare W(110)", "what_changes": "the precursor"}, {"series": "Selective deposition: Mo(CO)₆ [hexacarbonylmolybdenum] on a layer of each inhibitor on bare W(110)", "what_changes": "the inhibitor"}], "method": {"slab": "The slab was cut from the bulk crystal, with 4 atomic layers. The lowest 2 are held at the bulk's places. Its pattern was then repeated in a wider cell. Learned potentials proposed the layer's packing. For this record DFT relaxed all but the 42 held atoms of the slab's 120 (W₈₄C₁₈H₁₅S₃), in a periodic cell of 12.94 by 12.94 Å at 118° (1.48 nm²) that is 27.5 Å high. Those atoms and that height are the full layer's.", "dft": "Plane-wave PAW DFT, with a cutoff of 540 eV (around which the plane waves fade out), a 2×2 mesh of k-points shifted from Γ by 0.5 and 0.5 of a step, Gaussian smearing of 0.2 eV and a dipole correction. Each gas is one molecule in a box, at the same cutoff. Structures were converged on r²SCAN+rVV10's own forces, to 0.05 eV/Å, or at worst 0.1, unless a doubt says otherwise, by our optimiser, in which a learned potential only chooses the next point. Each energy is then a single point with a search for lower electronic states, magnetic ones included. The values in optB88-vdW and rev-vdW-DF2 are such single points on r²SCAN+rVV10's structures, and not those methods' own minima or saddles.", "search": "The structures were proposed by the potential PET-MAD (PET-MAD-S 1.6, learned from r²SCAN without spin), with D3(BJ) added. For binding, the whole precursor was dropped on the layer from up to 32 starts, and the lowest were briefly annealed with the layer. A reaction's own start counts as bound too, unless the potential's way in to it has a hump that would hinder it. A lower start behind such a hump is noted, or listed as a reaction if it binds by over 1.8 eV. Each search's energies count from the lowest, in DFT, of a few forms of the layer alone, among them any lower one that it had itself made. These reactions were searched, unless a note says otherwise: the sort that is fastest on the clean face and up to two others, at the roomiest places that the layer leaves, and the likeliest of a few sorts of attack on the inhibitor. For each, the precursor was lowered into the layer from up to 32 starts, held with its bonds half made, and annealed. The lowest structures were climbed to saddles, or scanned along those bonds. Where the top was low, the precursor was also drawn back out by stages, to look for a higher point on its way in. DFT then converged the best path's top and its products, but didn't follow the path between them. A saddle has a negative curvature in DFT along the reacting bonds, and may have soft unstable motions besides. Where none was reached, the top is a structure that springs held, without the springs' energy, which can lie above or below the true saddle. Where the way in has a top too, the values are for the one whose free energy at 500 K is estimated to be higher, and each rate takes whichever is higher by its own method and temperature. A second learned potential also annealed some of the best structures, and its structure is used where DFT found that clearly lower. A lower pose or path, or another reaction altogether, may exist.", "warnings": "The optimiser's points go through the program's interface for dynamics, which can warn of a trajectory's energy whenever the search jumps to an unrelated structure. A real change of electronic state at a given structure shows against its single point, and is then listed as a doubt.", "states": "All of these are r²SCAN+rVV10's, unless a key names another method. An atom's number is its place in the cell, and a bonded neighbour is any atom within about 1.3 times the sum of the covalent radii, which at a saddle can be a mere contact. Energies count from the surface before the step, with any arriving gas far away. The dipole is the whole cell's, and is positive where its positive end is on top. The room above a site is the mean distance to the inhibitors' nearest heavy atom from points 1.5, 3 and 4.5 Å above it, each counted up to 6 Å. Positions are those of the precursor and the atoms that hold it, with the vacuum along +z.", "rates": "Rates are by transition-state theory, from each named method's energies on r²SCAN+rVV10's structures, with a value for each temperature. The spread is the range of the methods' logarithms. rev-vdW-DF2 and optB88-vdW are close kin, so their agreement shows little. Gases are ideal, with their translation, rigid rotation, symmetry number and spin. Estimated vibrations come from a rule of ours, which turns a gas's rigid motions into soft vibrations and is fitted to calculated ones, so their prefactors are only typical ones. On 919 calculated states, most of them outside that fit, it misses the free energy's thermal part by 12% on average (about 13-fold in a rate at 280 °C), and by far more with bulky ligands, so it's shifted to match a like calculated state where there is one. For a bulky precursor that is bonded or reacting on an insulator's layer, that shift instead comes from fits of ours to how tightly its structure is held, made on about 4,000 calculated states. With each face left out in turn, they miss those states' thermal part by 5% on average (about threefold in a rate at 250 °C). They're less sure in the most crowded states, and at a top that is no saddle. On a conductor's layer the same fits are used, and are less sure, since they were made on insulators. They're corrected there by half of their mean miss on the clean face, for that precursor or else for others. Every site is taken to cover 0.2 nm², to match the calculated one, to ignore its neighbours and to trap each molecule that strikes it while it's empty. Desorption follows from that by detailed balance. “At once” marks a constant over kT/h, about 10¹³ s⁻¹, where this theory fails and no spread is given. A reaction's rate is how fast an unreacted site is converted for good, if that were its only reaction. A product can fall back until its by-product leaves, or until a further step uses it up, which is assumed to take a second. Only the time that a site spends unreacted is counted, so a rate can exceed that step's. The rate includes the wait for a molecule, so it can't exceed the collisions, and methods that all reach that limit may still differ on the barrier. Tunnelling, other conformers and a weakly bound molecule's free gliding are left out, so the spread isn't the whole error. These are single steps on an ideal face, and not rates of growth."}, "known_errors": ["This method's transition states missed our check against measurements: r²SCAN+rVV10 put 18 of 19, mostly of small molecules on silicon and metals, lower against the gas than experiments do, and was off by 0.38 eV on average (76% of their mean size, or 3.7 decades in a rate at 250 °C), and rev-vdW-DF2 by 0.30 eV (59%). A second check judged r²SCAN+rVV10's mean errors by pass marks that we fixed beforehand. Its measurements are mostly of small molecules, and its desorptions mostly of weakly bound ones, near 200 K. The 55 free-energy barriers to desorption from metals were 22% off, mostly too high, which passes, but is no better than guessing one value for all (rev-vdW-DF2 was 30% off, mostly too low, and misses). Without Au and Ag r²SCAN+rVV10's error is 32%, which would miss. The 31 on bare oxides and graphite were 18% off, which passes (rev-vdW-DF2 was 29% off, and misses). The 20 prefactors of desorption were 1.5 decades off, mostly too high, which only just passes, but is no better than guessing one value for all. The 16 free-energy barriers to a first reaction on metals were 26% off, mostly too low, which misses (rev-vdW-DF2 was 26% off, mostly too low, and misses). The 14 free-energy barriers to a layer's decomposition on metals were 51% off, mostly too high, which misses, and is no better than guessing one value for all (rev-vdW-DF2 was 50% off, and misses). The worst was four times too high, in a perfect layer that left its fragments no free site, and 3 more layers gave no value. The 10 chances that a precursor reacts at a collision were 4.2 decades off, too high in 8, which misses, and is no better than guessing one value for all (rev-vdW-DF2 was 4.0 decades off, too high in 8, and misses). About half of those references are our estimates from the dose that saturates a face, whereas the calculation is for its best site. The 12 chances that H₂ or CH₄ reacts at a collision with a metal were 1.6 decades off, too high in 12, which passes (rev-vdW-DF2 was 1.0 decades off, too high in 10, and passes). The 43 full layers' densities were 27% off, which misses. On metals the outcome was right for 42 of 43 molecules that react on heating, and 18 of 27 that leave whole, which misses. Another 5 of its slowest cases hadn't ended. No rate was checked for a precursor of Mo, Ru or Hf, on a native oxide, or for any precursor on a layer.", "The layer is one packing in a small periodic cell, on an ideal slab, and a missing molecule repeats in every cell. A real layer has a range of gaps, and boundaries and dirt, and can spread aside to make room. A co-reactant can also change it, as by hydrolysing a silane's remaining ligands. So these numbers don't say whether a real film grows. No barrier in a layer has been checked against a measurement.", "Forty cases on layers were searched again, from another seed and with twice the effort. In r²SCAN+rVV10, 76 bound states moved by 0.06 eV on average (5% of the binding), and three were lower by 0.2 to 0.9 eV. 126 reactions' tops moved by 0.15 eV (13% of their mean distance from the gas's level): 12 were lower by 0.2 to 1.3 eV, and 14 higher by 0.2 to 1.0. So the fastest rate at 250 °C moved over a hundredfold on 17 of 75 faces. Both searches share their potentials and their rules for sites, and can miss the same path.", "Outside the rates, energies are electronic ones, extrapolated to no smearing, with no zero-point, thermal or entropy terms and no spin–orbit coupling. They hold for this slab and coverage, and the slab's size wasn't varied for this case.", "These are calculated steps on ideal slabs, and no forecast of whether or where a film grows, even where the methods agree. A rule that we built on such steps called 22 of 50 published cases of selective deposition rightly (44%), where always saying “no selectivity” gets 25."], "on_the_layer_with_one_molecule_missing": {"the_layer_alone": {"room_above_the_roomiest_site_Å": 4.6, "work_function_eV": 3.92, "dipole_e_Å": 0.93}, "binding": {"doubts": ["Some of these results are doubtful; see the notes after them."], "value": {"quantity": "adsorption energy of the whole precursor, which is negative where it binds", "eV": {"r²SCAN+rVV10": -5.5, "optB88-vdW": -4.57, "rev-vdW-DF2": -4.85}, "agreement": "The slab's 3 methods with dispersion agree on the sign, and span 0.93 eV, or 17% of r²SCAN+rVV10's value."}, "held_by": "bonding of its C to the face's W, bonding of its O to the face's W and bonding of its Mo to the face's W", "shortest_distances_Å": {"its C to the face's W": 1.99}, "height_of_its_Mo_above_the_undisturbed_layer's_highest_heavy_atom_Å": 0.3, "bader_charge_of_the_bound_molecule_e": -3.27, "notes_on_the_results": {"doubts": ["It counts as whole here, but has taken so much charge from the surface that it has all but reacted."]}}, "reactions": [{"sort": "scission of its Mo–CO bond", "equation": "Mo(CO)₆ → Mo(CO)₅* + CO*", "outcome": "Its products didn't keep their bonds as DFT relaxed them."}], "not_searched": ["No further reaction was searched, since in the learned potential the precursor reacts freely with the face itself."], "note_on_the_rates": "The bound precursor hardly leaves at these temperatures, so its metal is taken up however slowly it then reacts.", "rates": {"celsius": [150, 250, 350], "gas_pressure_Pa": 10, "log10_collisions_with_a_site_per_second": [4.2, 4.2, 4.1], "the_whole_molecule": {"vibrations": "estimated", "entropy_of_adsorption_J_per_mol_K_at_250_C_and_1_bar": -223, "desorption": {"log10_prefactor_per_second_at_250_C": 19.6, "arrhenius_activation_energy_eV_at_250_C": {"r²SCAN+rVV10": 5.45, "rev-vdW-DF2": 4.8, "optB88-vdW": 4.52}, "log10_rate_constant_per_second": {"r²SCAN+rVV10": [-45.4, -33.0, -24.5], "rev-vdW-DF2": [-37.6, -26.7, -19.2], "optB88-vdW": [-34.3, -24.0, -17.0], "spread": [11.1, 9.0, 7.5]}}, "log10_share_of_sites_taken_if_it_did_not_react": {"r²SCAN+rVV10": [0.0, 0.0, 0.0], "rev-vdW-DF2": [0.0, 0.0, 0.0], "optB88-vdW": [0.0, 0.0, 0.0], "spread": [0.0, 0.0, 0.0]}}}, "notes_on_the_results": {"doubts": ["No reaction with lasting products was found, which doesn't show that there is none."]}}, "run_times": ["annealing of the layer with the learned potential PET-MAD and D3(BJ), 2 runs (108 to 120 atoms): 170 to 252 s each on 16 vCPUs (Intel Xeon).", "search for the precursor's poses on the layer with the learned potential PET-MAD and D3(BJ), 2 runs (121 to 133 atoms): 647 to 715 s each on 16 vCPUs (AMD EPYC).", "search for the precursor's reaction in the layer with the learned potential PET-MAD and D3(BJ), 3 runs (121 to 133 atoms): 1,729 to 2,915 s each on 16 vCPUs (AMD EPYC, Intel Xeon).", "r²SCAN+rVV10 relaxation of a molecule in the DFT code, with the learned potential PET-MAD choosing the steps, 2 runs (2 to 13 atoms): 14 to 85 s each on 8 vCPUs (AMD EPYC).", "r²SCAN+rVV10 single point of a molecule in the DFT code, with a search for lower electronic states, 2 runs (2 to 13 atoms): 18 to 46 s each on 8 vCPUs (AMD EPYC).", "r²SCAN+rVV10 relaxation, with the learned potential PET-MAD choosing the steps, 10 runs (108 to 133 atoms): 63 to 1,551 s each on 16 vCPUs (AMD EPYC, Intel Xeon).", "anneals by molecular dynamics, and relaxations with a learned potential, and not DFT, 6 runs (121 to 133 atoms): 53 to 183 s each on one shared H100.", "r²SCAN+rVV10 single point, with a search for lower electronic states, 12 runs (108 to 133 atoms): 1,123 to 3,157 s each on 16 vCPUs (AMD EPYC, Intel Xeon).", "r²SCAN+rVV10 search for a saddle in the DFT code, with the learned potential PET-MAD choosing the steps, 5 runs (121 to 133 atoms): 1,425 to 5,574 s each on 16 vCPUs (Intel Xeon).", "r²SCAN+rVV10 held relaxation, with the learned potential PET-MAD choosing the steps (133 atoms): 1,085 s on 16 vCPUs (Intel Xeon).", "rev-vdW-DF2 single point, with a search for lower electronic states, 12 runs (108 to 133 atoms): 337 to 1,015 s each on 16 vCPUs (AMD EPYC, Intel Xeon).", "optB88-vdW single point, with a search for lower electronic states, 12 runs (108 to 133 atoms): 443 to 1,591 s each on 16 vCPUs (AMD EPYC, Intel Xeon).", "rev-vdW-DF2 single point of a molecule in the DFT code, with a search for lower electronic states, 2 runs (2 to 13 atoms): 12 to 25 s each on 8 vCPUs (AMD EPYC).", "optB88-vdW single point of a molecule in the DFT code, with a search for lower electronic states, 2 runs (2 to 13 atoms): 10 to 25 s each on 8 vCPUs (AMD EPYC)."]}